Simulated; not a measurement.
{"formula": "Ba3GdRu2O9", "space_group": "P6_3/mmc", "property": "band gap", "method": {"name": "HSE06, without phonons or spin–orbit coupling", "program": "dft", "known_error": "In our one test on a magnet of a 4d or 5d metal HSE06's gap was about 2 eV wider than the measured one, and in 44 magnetic insulators of 3d metals it missed by 0.7 eV on average."}, "notes": ["Whether the gap is direct is judged in the zone of the magnetic cell, which is twice as large as the crystal's primitive cell and folds its bands.", "HSE06 with spin–orbit coupling isn't set up here for magnets.", "The remaining notes are on the crystal's structure and ground state.", "r²SCAN can choose the wrong magnetic order, or give one to a crystal that really has none."], "caution": "Some of these results are doubtful; see the notes after them.", "values": {"band_gap_eV": 1.42, "gap_type": "indirect", "least_direct_gap_eV": 1.55, "band_gap_with_spin_orbit_eV": null}, "structure": {"cell": {"a": 5.931, "c": 14.608}, "sites": [["Ba", "2b", 0, 0, 0.25], ["Ba", "4f", "1/3", "2/3", 0.1007], ["Gd", "2a", 0, 0, 0], ["Ru", "4f", "1/3", "2/3", 0.6626], ["O", "6h", 0.5111, 0.0222, 0.25], ["O", "12k", 0.1764, 0.3528, 0.5904]], "relaxed_in": "r²SCAN", "starting_structure": "a measured one from the Crystallography Open Database"}, "ground_state": {"method": "r²SCAN", "program": "dft", "energy_above_hull_meV_per_atom": 0, "band_gap_eV": 0.54, "magnetic_order": "antiferromagnetic"}, "notes_on_the_results": {"notes": ["HSE06 can hold up moments and open a false gap in a compound of a 4d or 5d metal that is really a metal, as many ruthenates and molybdates are.", "The remaining notes are on the crystal's structure and ground state.", "The ground state leaves out spin–orbit coupling, which is strong on Ru, and can change or remove the moments, and with them the order and any gap."]}, "run_times": {"this_property": ["HSE06 single point with band energies (60 atoms, 6 k-points, bands at 7 k-points, spin-polarised): 4.1 min on 32 vCPUs (Intel Xeon)."]}}